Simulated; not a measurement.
{"formula": "Y2RuCu", "space_group": "Fm-3m", "property": "optical response and colour of a metal", "method": {"name": "r²SCAN", "program": "dft", "known_error": "In our tests on 21 metals, its reflectance near 633 nm missed the measured one by 4 percentage points in the median, but by 19 to 28 in copper, TiN and AuAl₂, and in an earlier test by 38 in VN."}, "notes": ["The spectrum is that of independent particles, without local fields or spin–orbit coupling. The free electrons' damping isn't calculated, but taken as 0.1 eV. The transitions between bands are smeared by 0.1 eV, and their lifetimes, which would smooth peaks and dips, are left out.", "A reflectance is a flat surface's at normal incidence, and the colour is that of its mirror reflection in daylight. They and ε are means over polarisations. The film is free-standing and has that mean ε, and the sunlight is AM1.5G. The sphere is far smaller than the wavelength, and a value for a range is a mean over photon energy.", "r²SCAN puts the filled d bands of Cu too high, so any transitions from them begin too low, in a true metal by some tenths of an eV.", "The lowest plasmon is taken as the first energy at which ε₁ rises through zero with an ε₂ under 2, or under 5 if that zero is sharp. The strongest peak of energy loss can lie far higher. Over 8 eV ε₁ often grazes zero, so the plasmon can be many eV wide, and another zero could have counted. Its energy hasn't been tested against measurement."], "structure": {"cell": {"a": 6.846}, "sites": [["Y", "8c", 0.25, 0.25, 0.25], ["Ru", "4a", 0, 0, 0], ["Cu", "4b", 0.5, 0.5, 0.5]], "relaxed_in": "r²SCAN", "starting_structure": "a calculated one from the Open Quantum Materials Database"}, "values": {"unscreened_plasma_energy_of_free_electrons_eV": 5.11, "lowest_plasmon_eV": 10.56, "interband_onset_eV": null, "reflectance_percent": {"450 nm": 47, "550 nm": 50, "633 nm": 55, "650 nm": 55}, "permittivity_at_633_nm": {"ε1": -3.6, "ε2": 16}, "interband_ε2": {"0.5 eV": 15, "0.75 eV": 40, "1 eV": 43, "1.25 eV": 26, "1.5 eV": 20, "2 eV": 15, "3 eV": 9.5, "5 eV": 9.7}, "plasmonic_quality_−ε1/ε2_at_633_nm": 0.23, "colour_CIELAB": {"L*": 76, "a*": 1, "b*": 4, "C*": 4}, "sunlight_absorbed_by_an_opaque_piece_percent": 41, "daylight_through_a_10_nm_film_percent": 31, "absorption_of_a_small_sphere_in_water_um2_per_um3": {"400 to 700 nm": 21, "700 to 1350 nm": 5.8}, "mean_interband_ε2_from_800_to_2500_nm": 31}, "ground_state": {"method": "r²SCAN", "program": "dft", "energy_above_hull_meV_per_atom": 10, "magnetic_order": "none"}, "notes_on_the_results": {"notes": ["The mean ε₁ first rises through zero at 3.11 eV, but with an ε₂ of 8.4 that is too damped to count as a plasmon. The lowest zero that is sharp, or has little loss, is the plasmon at 10.56 eV.", "Up to 8 eV, the mean ε₂ of the transitions between bands has local peaks of 42 at 1.0 eV, 12 at 3.6 eV and 13 at 4.6 eV. It is already over 1 at 0.3 eV, the lowest energy that is looked at, so no onset is given. A clear window, in which it stays under 1 just above the plasmon, is looked for only where the plasmon lies under 5 eV.", "Between 0.5 and 5 eV, a small sphere of it in water absorbs with its most prominent peak at 3.96 eV, where its cross-section for each volume is 42 μm² per μm³ and ε is 0.16 + 8.6i. By 5 eV that cross-section has risen further, to 51. The sphere's plasmon needs ε₁ near −3.5 and a small ε₂.", "The remaining notes are on the crystal's structure and ground state.", "The crystal lies 10 meV per atom above another structure of this formula, one from OQMD in space group P4/mmm."]}, "run_times": {"this_property": ["r²SCAN single point with independent-particle optics (4 atoms, 9×9×9 k-mesh, 69 bands, k·p interpolation between the k-points): 24 s on 4 vCPUs (AMD EPYC)."]}}